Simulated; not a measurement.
{"material": "amorphous La₅₅Zr₂₃Lu₂₂ oxynitride with 47% N", "family": "amorphous high-κ oxides", "design": {"base": "La", "second": "Lu", "second_percent": 22, "third": "Zr", "third_percent": 23, "fourth": null, "fourth_percent": 0, "nitrogen": 47}, "nominal_atomic_percent": {"La": 23.83, "Lu": 9.53, "N": 26.63, "O": 30.03, "Zr": 9.97}, "method": "One cell of this glass, which learned potentials quenched from the melt and DFT then relaxed. One cell's values scatter about the glass's. Springs kept the hot anions from pairing. So fast a quench leaves more disorder than a real glass has, and the composition may really crystallise or unmix. VASP then calculated the cells in r²SCAN+rVV10 at one k-point, without spin. A cell counts as relaxed if no force is over 0.15 eV/Å. A learned potential proposes how the ions follow a strain or a field, and directions in which it slides are pinned. That can leave one cell's modulus a fifth too high. The moduli are Voigt's averages, an upper bound. Neighbours are counted within 1.32 times the cation's usual distance to its three nearest anions, and their means are over the cations. The mean bond length averages each kind of bond's median. The formation energy is from the elements' crystals and molecules, whose runs had their own cutoff and k-meshes, with no correction. The electrons' responses are plain r²SCAN's. The spectrum is of independent electrons on a finer mesh, with the empty bands raised by HSE06's shift. Tauc's line is fitted where α is 30,000 to 200,000 per cm, and no gap is given where it ends well below the cells' lowest transitions. The index is at 633 nm, from ε∞ in a finite field, with that spectrum's dispersion.", "check_against_measurements": {"summary": "Against measurements on dense films and bulk glasses of oxides and oxynitrides, this method's mean error, and its root-mean-square error in a change, were: density 1% low and 5% (45 cases); Young's modulus 18% low and 21% (29 cases); index 1% high and 3% (34 cases); dielectric constant κ 3% low and 37% (76 cases); Tauc gap 13% low and 23% (31 cases, and 1 with no value). Over amorphous materials of all sorts, they were 1% high and 2% for 50 bond lengths, and 1% high and 13% for 53 coordination numbers. No formation energy or thermal conductivity was compared.", "properties": {"density": {"bar": "met", "least_change_taken_as_resolved": "12%"}, "Young's modulus": {"bar": "missed, with an error in a change of 21% (23% among films), against a bar of 11% and 64% for predicting no change", "least_change_taken_as_resolved": "26%"}, "refractive index": {"bar": "missed, with an error in a change of 4.1% among films, against a bar of 3.5% and 19% for predicting no change", "least_change_taken_as_resolved": "7%"}, "dielectric constant κ": {"bar": "missed, with an error in a change of 37% (45% among films), against a bar of 15% and 90% for predicting no change", "least_change_taken_as_resolved": "57%"}, "Tauc gap": {"bar": "missed, with an error in a change of 23%, against a bar of 9% and 39% for predicting no change", "least_change_taken_as_resolved": "26%"}, "mean bond length": {"bar": "missed, with an error in a change of 2.7% among films, against a bar of 2% and 22% for predicting no change", "least_change_taken_as_resolved": "4%"}, "mean coordination number": {"bar": "missed, with an error in a change of 13% (15% among films), against a bar of 10% and 69% for predicting no change", "least_change_taken_as_resolved": "17%"}}}, "known_limit": "In the comparison with measurements, five of nine films with much La or Zr had a calculated κ of 1.6 to 1.8 times the measured one, though two of LaLuO₃ had a third too little. So a rise in κ that comes from adding either may not be real.", "atoms_in_the_cell": {"La": 24, "Lu": 10, "N": 26, "O": 30, "Zr": 9}, "density_g_per_cm3": 6.635, "youngs_modulus_gpa": 75.524, "mean_coordination": 5.488, "mean_bond_length_angstrom": 2.367, "formation_energy_ev_per_atom": -2.629, "static_dielectric_constant": 25.573, "refractive_index": 2.424, "tauc_gap_ev": 2.914, "bulk_modulus_gpa": 73.767, "shear_modulus_gpa": 28.406, "electronic_dielectric_constant": 5.432, "hse06_gap_between_levels_at_gamma_ev": 2.72, "failures": [], "structure_from_the_learned_potential": {"cubic_cell_side_angstrom": 11.955, "positions_angstrom": {"La": [[2.258, 5.058, 3.159], [11.142, 0.306, 7.505], [11.199, 5.242, 6.102], [5.806, 6.643, 9.883], [8.365, 3.196, 7.247], [8.131, 0.141, 9.287], [5.335, 1.115, 6.77], [2.047, 1.272, 2.116], [2.819, 6.973, 11.941], [11.095, 0.78, 11.485], [10.388, 8.96, 6.026], [6.755, 3.471, 4.129], [9.474, 6.27, 9.602], [8.262, 5.688, 1.36], [11.366, 11.243, 3.191], [5.341, 11.54, 2.978], [5.489, 7.246, 3.049], [0.769, 9.616, 9.281], [4.626, 10.07, 9.399], [11.396, 4.493, 0.866], [5.186, 9.22, 6.059], [1.609, 2.628, 5.904], [5.12, 3.451, 9.593], [10.202, 2.821, 4.014]], "Lu": [[8.049, 1.26, 1.58], [11.232, 8.624, 0.79], [1.668, 8.322, 6.436], [2.417, 11.259, 5.942], [2.263, 3.584, 11.7], [7.759, 9.036, 8.464], [2.218, 8.994, 2.972], [7.677, 9.368, 11.949], [4.67, 5.162, 6.385], [8.335, 9.408, 2.987]], "N": [[7.506, 1.312, 5.354], [0.012, 8.868, 2.791], [11.735, 4.754, 3.569], [0.108, 7.297, 5.36], [6.474, 10.954, 7.297], [3.237, 3.212, 1.861], [0.487, 10.189, 6.801], [2.485, 11.081, 10.194], [9.428, 4.58, 11.41], [0.636, 2.328, 0.58], [0.822, 4.667, 10.211], [10.478, 6.713, 1.389], [6.701, 9.99, 4.348], [5.919, 6.666, 5.31], [9.17, 7.552, 4.142], [1.236, 8.746, 11.662], [8.687, 4.614, 5.349], [7.92, 7.797, 10.375], [5.945, 5.073, 2.348], [3.215, 10.664, 1.902], [11.101, 2.38, 6.283], [3.447, 2.195, 10.458], [4.028, 5.424, 8.447], [0.992, 4.282, 7.498], [2.784, 1.053, 7.308], [8.885, 7.509, 7.284]], "O": [[6.794, 1.886, 8.819], [8.679, 1.29, 11.522], [6.575, 3.308, 11.631], [7.187, 8.012, 1.643], [10.189, 4.651, 8.138], [6.956, 10.452, 10.232], [3.123, 4.353, 5.206], [9.204, 10.841, 7.331], [9.512, 9.804, 1.016], [4.483, 8.275, 10.883], [7.246, 11.154, 1.664], [3.264, 9.728, 7.5], [5.877, 3.485, 6.504], [1.312, 7.427, 8.386], [7.532, 4.686, 9.244], [4.364, 11.712, 5.127], [9.685, 2.184, 9.175], [1.559, 5.364, 0.963], [10.04, 0.974, 2.38], [8.537, 3.44, 2.441], [9.528, 10.608, 4.449], [0.381, 1.54, 9.348], [2.914, 9.185, 4.899], [3.215, 7.231, 2.353], [10.93, 11.066, 9.72], [6.03, 1.957, 2.289], [1.246, 0.564, 4.358], [0.443, 11.394, 0.955], [4.241, 4.891, 11.534], [5.826, 8.278, 8.271]], "Zr": [[8.023, 6.569, 5.59], [7.852, 11.286, 5.663], [11.645, 3.463, 8.914], [1.969, 5.538, 8.704], [11.073, 6.986, 3.4], [2.08, 10.516, 0.19], [5.151, 3.636, 1.181], [8.32, 3.203, 10.585], [2.338, 1.007, 9.334]]}}, "structure_relaxed_by_dft": {"cubic_cell_side_angstrom": 11.909, "positions_angstrom": {"La": [[2.182, 5.078, 3.176], [11.159, 0.235, 7.398], [11.182, 5.46, 6.166], [6.016, 6.621, 9.854], [8.266, 3.338, 7.305], [8.084, 0.147, 9.154], [5.295, 1.154, 6.789], [2.072, 1.236, 2.182], [2.922, 6.873, 0.009], [11.007, 0.724, 11.344], [10.498, 8.988, 5.744], [6.606, 3.477, 4.186], [9.908, 6.269, 9.991], [8.217, 5.669, 1.503], [11.269, 11.322, 3.012], [5.243, 11.473, 2.948], [5.399, 7.273, 3.036], [0.817, 9.512, 9.192], [4.705, 9.977, 9.43], [11.329, 4.305, 0.952], [5.236, 9.131, 6.1], [1.674, 2.659, 5.87], [5.057, 3.488, 9.546], [10.068, 2.85, 4.131]], "Lu": [[7.921, 1.335, 1.53], [11.193, 8.731, 0.716], [1.791, 8.227, 6.418], [2.403, 11.236, 5.834], [2.208, 3.495, 11.635], [7.997, 8.94, 8.376], [2.033, 8.863, 3.111], [7.627, 9.311, 11.863], [4.591, 5.253, 6.423], [8.277, 9.447, 2.926]], "N": [[7.55, 1.39, 5.459], [11.749, 8.922, 2.786], [11.593, 4.683, 3.489], [0.471, 7.247, 4.992], [6.454, 10.975, 7.272], [3.195, 3.156, 1.897], [0.555, 10.105, 6.699], [2.526, 11.004, 10.185], [9.319, 4.536, 11.525], [0.669, 2.144, 0.604], [0.706, 4.54, 10.144], [10.522, 6.698, 1.21], [6.659, 9.996, 4.349], [5.889, 6.696, 5.307], [9.127, 7.462, 3.954], [1.289, 8.596, 11.536], [8.631, 4.631, 5.348], [8.172, 7.779, 10.305], [5.866, 5.089, 2.382], [3.02, 10.578, 1.994], [11.096, 2.512, 6.502], [3.414, 2.184, 10.348], [3.928, 5.542, 8.503], [1.028, 4.349, 7.37], [2.714, 1.008, 7.284], [9.048, 7.542, 7.018]], "O": [[6.711, 1.871, 8.827], [8.649, 1.247, 11.433], [6.553, 3.099, 11.721], [7.121, 7.976, 1.627], [10.142, 4.804, 8.243], [6.975, 10.416, 10.154], [3.243, 4.298, 5.117], [9.225, 10.734, 7.208], [9.411, 9.839, 0.978], [4.73, 8.216, 10.982], [7.149, 11.141, 1.645], [3.287, 9.519, 7.587], [5.789, 3.569, 6.664], [0.893, 7.282, 8.217], [7.391, 4.597, 9.301], [4.29, 0.02, 5.02], [9.609, 2.245, 9.148], [1.544, 5.277, 0.939], [9.923, 1.098, 2.33], [8.41, 3.447, 2.542], [9.492, 10.656, 4.363], [0.337, 1.475, 9.287], [3.069, 9.178, 4.906], [3.116, 7.187, 2.375], [10.906, 10.941, 9.571], [5.93, 1.931, 2.401], [1.124, 0.589, 4.431], [0.223, 11.066, 0.754], [4.255, 4.795, 11.525], [6.012, 8.218, 8.247]], "Zr": [[8.014, 6.589, 5.486], [7.816, 11.285, 5.648], [11.524, 3.36, 8.676], [1.845, 5.542, 8.73], [11.009, 6.915, 3.215], [2.036, 10.394, 0.187], [5.092, 3.614, 1.227], [8.236, 3.181, 10.594], [2.305, 0.949, 9.307]]}}, "run_times": ["melt and quench on the learned potential PET-MAD-S 1.6 (with VASP's single points, to correct its pressure), 6 runs (97 to 99 atoms): 6,484 to 8,503 s each on 4 vCPUs (AMD EPYC).", "r²SCAN+rVV10 relaxation in VASP, 6 runs (97 to 99 atoms): 2,915 to 13,914 s each on 16 vCPUs (AMD EPYC, Intel Xeon).", "r²SCAN response to a field in VASP, 4 runs (97 to 99 atoms): 4,102 to 8,169 s each on 16 vCPUs (AMD EPYC, Intel Xeon).", "r²SCAN+rVV10 force constants in VASP, 4 runs (97 to 99 atoms): 1,407 to 3,096 s each on 16 vCPUs (AMD EPYC, Intel Xeon).", "r²SCAN+rVV10 elastic constants in VASP, 5 runs (97 to 99 atoms): 2,084 to 4,466 s each on 16 vCPUs (AMD EPYC, Intel Xeon).", "HSE06 levels in VASP, 4 runs (97 to 99 atoms): 460 to 1,091 s each on 16 vCPUs (AMD EPYC, Intel Xeon).", "r²SCAN optical spectrum in VASP, 4 runs (97 to 99 atoms): 1,344 to 3,423 s each on 16 vCPUs (AMD EPYC).", "r²SCAN+rVV10 elastic constants in VASP, with no result: 7,730 s on 16 vCPUs (AMD EPYC)."]}